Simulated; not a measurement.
{"formula": "RbAgCeCl6", "space_group": "P-31c", "property": "refractive index and optical absorption", "method": {"name": "r²SCAN+rVV10 by independent particles, moved to HSE06's gap, without excitons, local fields, phonons or spin–orbit coupling", "program": "dft", "known_error": "In our tests on 54 crystals with direct gaps over 1.2 eV, it missed the refractive index measured below the gap by 3% on average, while Abbe numbers were about a quarter too high, and absorption near the edge was often only half the measured."}, "notes": ["The onsets share the error of HSE06's gap. In our three tests on gaps that end in an empty f level, HSE06 without spin–orbit coupling lay 0 to 1.1 eV above the measured optical gap.", "Coordinates of k are in the reciprocal axes of the conventional cell.", "The remaining notes are on the crystal's structure and ground state.", "r²SCAN+rVV10 puts Cu's and Ag's filled d levels too high, so such a compound's gap is typically 1 to 2 eV too narrow, and can close."], "caution": "Some of these results are doubtful; see the notes after them.", "values": {"refractive_index_at_long_wavelengths": 1.82, "electronic_permittivity": 3.31, "refractive_index_at_589_nm": 2.23, "refractive_index_at_589_nm_by_polarisation": {"across c": 2.4, "along c": 1.85}, "birefringence_at_long_wavelengths": 0.116, "birefringence_at_589_nm": 0.556, "abbe_number": null, "onset_of_direct_absorption_at_1_per_μm_eV": 2.2, "onset_above_band_gap_eV": 0.11, "onset_of_direct_absorption_at_10_per_μm_eV": 2.25, "direct_absorption_at_589_nm_per_μm": 0.43, "efficiency_of_an_ideal_solar_cell_0.5_μm_thick_by_direct_absorption_percent": 12.5}, "structure": {"cell": {"a": 6.794, "c": 14.676}, "sites": [["Rb", "2b", 0, 0, 0], ["Ag", "2c", "1/3", "2/3", 0.25], ["Ce", "2d", "2/3", "1/3", 0.25], ["Cl", "12i", 0.0091, 0.3637, 0.6442]], "relaxed_in": "r²SCAN+rVV10", "starting_structure": "a calculated one from the Alexandria database"}, "ground_state": {"method": "r²SCAN+rVV10", "program": "dft", "energy_above_hull_meV_per_atom": 46, "magnetic_order": "none"}, "notes_on_the_results": {"notes": ["Every transition is moved up by 1.30 eV, which makes the least direct gap 2.09 eV, as in HSE06. That is also its band gap.", "The transition across r²SCAN+rVV10's least direct gap, at a point near k = (0.67, −0.33, 0.33), is forbidden or nearly so: its Kane energy 2|p|²/m is under 0.01 eV. No transition at that point up to 3.0 eV higher has a mean Kane energy of 1 eV.", "The polarisations' onsets lie close together: their spread, from where one reaches 1 per μm to where all do, is 0.05 eV.", "Up to 9 eV, the mean ε₂, smoothed by 0.1 eV, has 5 peaks, of which the lowest in energy and the most prominent are 3.5 at 2.3 eV, 0.97 at 4.6 eV, 3.1 at 5.6 eV and 2.7 at 7.8 eV.", "Light of 589 nm lies above the direct gap, so the index there is the real part of a complex one, which we haven't tested and which can change fast with the wavelength. The mean index doesn't rise from 656 nm to 486, where it is 2.02 and 1.32, so it has no Abbe number.", "Sunlight (AM1.5G) offers 12.8 mA/cm² above the band gap of 2.09 eV, of which a film 500 nm thick on a mirror, with no reflection at its front, absorbs 7.6. With only the radiative loss of a perfect absorber with that gap, a film's efficiency would be 12.5%. That is as uncertain as the absorption near the edge.", "The shift exceeds the gap that it corrects, so the strength of the absorption near the edge is uncertain. r²SCAN+rVV10 misplaces the f levels of Ce, so the transitions from or to them are unreliable.", "Spin–orbit coupling, which is left out, narrows the least direct gap by 0.16 eV, and may move the onsets by as much. The absorption at 589 nm could then be much stronger."]}, "run_times": {"this_property": ["HSE06 single point with band energies (18 atoms, 32 k-points, bands at 1 k-point): 75 s on 32 vCPUs (AMD EPYC).", "r²SCAN+rVV10 single point with independent-particle optics (18 atoms, 75 k-points, 207 bands, k·p interpolation between the k-points): 26 s on 16 vCPUs (AMD EPYC).", "r²SCAN+rVV10 single point with independent-particle optics (18 atoms, 75 k-points, 1 k-point for the optics, 54 empty bands): 32 s on 16 vCPUs (AMD EPYC).", "Together these used 55 vCPU-minutes."]}}